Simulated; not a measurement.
{"property": "formation energy and charge levels of a defect in a 2D semiconductor or insulator", "host": "monolayer phosphorene (black phosphorus)", "formula": "P", "defect": "an adatom of Mg", "symbol": "Mg_ad", "series": ["Adatoms on monolayer phosphorene, with what is put in changing", "Monolayers with Mg as an adatom, with the host changing"], "method": "Plane-wave PAW DFT in our DFT code, on a free-standing monolayer that repeats only in its plane, with no symmetry and no vibrations. r²SCAN+rVV10 made 87 rough relaxations in a cell of 48 sites at one k-point, from different sites, remade bonds, random moves and net spins, and from the lowest neutral shapes among 120 relaxations in a learned potential. The search had no starts from the learned potential PET-MAD. In 3,051 other cases its starts gave a neutral form over 0.1 eV (4% of a typical gap) below the other first starts' in 1.0%, and such a form of another defect in 2.4%. That test covered only neutral states. r²SCAN+rVV10 relaxed the lowest few at each charge in the main cell of 144 sites at Γ, and HSE06, which has no dispersion here, relaxed the lowest few of those, and each charge's shape at the next. r²SCAN+rVV10 also tried HSE06's lowest. rev-vdW-DF2 relaxed only r²SCAN+rVV10's lowest, or failing that HSE06's. Each of these three functionals has its own lattice, which is held. Forces were brought under 0.025 eV/Å. The charges from −2 to +2 were tried. The screened hybrid is a single point on HSE06's structure. It is r²SCAN with a share of exact exchange that follows the sheet's calculated screening, from 7% at short range to 100% at long range. Spin–orbit coupling is only in the values that name it, which are single points with any moment along the normal. Each listed charge's lowest state in the main cell was tested by our DFT code's search for lower electronic states. A charged cell is corrected to a lone defect by our own form of the dielectric-slab correction (after Komsa and others, Phys. Rev. X 4, 031044), with r²SCAN+rVV10's static polarisabilities and the far atoms' potentials. The large cell has 256 sites.", "lab_check_and_known_error": "This kind missed its lab check for levels, sites and ionisation energies, and passed it for the type of doping. The levels were measured by tunnelling in Mo and W dichalcogenides on substrates, while these sheets are free, and are themselves uncertain by 0.1 to 0.35 eV. With spin–orbit shifts added, HSE06's one-electron levels missed 21 measured depths by 0.30 eV on average (14% of the gap, against a mark of 10%), mostly by being shallower, and ordered 87% of clearly different pairs rightly. Its charge transition levels missed 12 by 0.29 eV (15%), the screened hybrid's by 0.27 (14%), and both ordered only 55% rightly. HSE06 had the measured type of doping in 24 of 26 cases, and the site, shape or spin in 10 of 14, some of them measured on thicker crystals, and two hosts' ionisation energies missed by 3% on average. Before doubtful measurements were set aside those were 25 of 29, 10 of 15 and, for three hosts, 6%. No formation energy was checked against a measurement. In r²SCAN+rVV10, and mostly in Mo and W dichalcogenides, a cell about twice as large moved formation energies and levels by 0.02 eV on average (under 1% of the mean energy or gap), though a shallow carrier's can move by 0.2. In that functional VASP repeated 49 formation energies to 0.02 eV on average (0.7% of their mean size), and 99 levels to under 0.01 eV (0.3% of the gap). In 59 cases from across this kind, a search with three times the starts found an HSE06 state that was over 0.1 eV lower (4% of a typical gap) at 10 of 195 charges, by up to 0.85 eV, though at none in a Mo or W dichalcogenide.", "definitions": "A defect counts as named while its guests stay near their sites and no other atom leaves its own by most of a bond. Other defects of the same atoms, such as swaps, weren't searched in full. Charge transition levels are thermodynamic, between the lowest shapes and spins found at each charge, and include the weakly screened energy of charging a sheet in vacuum. Of the band gaps, only the screened hybrid's and G₀W₀'s have that energy too, so a level just beyond another method's edge (a negative depth) can be inside a free sheet's gap. The screened hybrid's depths can be a few tenths of an eV too large, as its gap is mostly wider than G₀W₀'s and lacks spin–orbit coupling. A substrate or a dielectric would narrow the gap, and make donors and acceptors shallower. A carrier spreads over the cell if its mean weight on the outer half of the atoms is over 60% of that on all. A charge that is only such a carrier isn't counted, and a method that doesn't hold a charge has no value for its levels. A defect that is positive at mid-gap acts as a donor, and one that is negative as an acceptor, while a neutral one may still be a deep trap. There two charges are given where a level lies within 0.1 eV, and a neutral defect's spread carrier counts as given up. The screening length is 2π times the in-plane polarisability. One-electron levels are Kohn–Sham eigenvalues above that method's valence band, aligned by the far atoms with no charge correction. They're among the ten bands on either side of the last filled one, less those that spread over the cell. Without spin or spin–orbit coupling each holds two electrons. HSE06's solid reservoirs have r²SCAN+rVV10's cells, which are scaled to its own minimum unless they hold layers, chains or molecules. In a limit that is rich in one of the host's elements, the monolayer sets the other's, and no further compound is considered. A method in which the monolayer is unstable against its elements has no such limits. Heights count from the bent sheet, and nearest atoms are in Å from the defect's middle, with z along the normal. Moments are Hirshfeld's. A small v is a vacancy.", "notes": ["In r²SCAN+rVV10 the level to the charge +2 lies well inside the valence band, and isn't listed.", "At the charge -1, r²SCAN+rVV10 didn't hold a further electron at the defect.", "At the charge -2, r²SCAN+rVV10 didn't hold a further electron at the defect."], "host_values": {"lattice_constants_Å": {"HSE06": [3.284, 4.583], "r²SCAN+rVV10": [3.288, 4.587], "rev-vdW-DF2": [3.309, 4.541]}, "bonds_in_HSE06_Å": {"P–P": [2.2, 2.23]}, "band_gap_eV": {"HSE06": 1.6, "screened hybrid": 2.15, "r²SCAN+rVV10": 1.03, "rev-vdW-DF2": 0.78, "r²SCAN+rVV10 with spin–orbit coupling": 1.03, "G₀W₀ from r²SCAN, on HSE06's structure": 2.18}, "valence_band_from_the_vacuum_eV": {"HSE06": -5.46, "screened hybrid": -5.76, "r²SCAN+rVV10": -5.2, "rev-vdW-DF2": -5.16, "r²SCAN+rVV10 with spin–orbit coupling": -5.2}, "static_screening_length_in_r²SCAN+rVV10_Å": 32.4}, "formation_energy_when_neutral_eV": {"caution": "Some of these results are doubtful; see the notes after them.", "from hcp Mg": {"HSE06": 0.56, "r²SCAN+rVV10": 0.52, "rev-vdW-DF2": 0.44, "r²SCAN+rVV10 in the large cell": 0.54}, "notes_on_the_results": {"caution": ["In HSE06 the neutral adatom has moved one of the sheet's atoms 1.7 Å off its site, so this isn't a plain adatom's value."]}}, "energy_released_as_the_free_neutral_atom_joins_the_sheet_eV": {"HSE06": 0.96, "r²SCAN+rVV10": 1.3, "rev-vdW-DF2": 0.94, "r²SCAN+rVV10 in the large cell": 1.28}, "charge_with_the_Fermi_level_at_mid_gap": {"HSE06": "0", "screened hybrid": "0", "r²SCAN+rVV10": "0", "rev-vdW-DF2": "0"}, "charges_stable_within_the_gap": {"HSE06": [1, 0], "screened hybrid": [1, 0]}, "charge_transition_levels": [{"transition": "(+1/0)", "caution": "Some of these results are doubtful; see the notes after them.", "from_the_vacuum_eV": {"HSE06": -5.26, "screened hybrid": -5.26, "r²SCAN+rVV10": -5.23, "rev-vdW-DF2": -5.23, "r²SCAN+rVV10 with spin–orbit coupling": -5.23, "r²SCAN+rVV10 in the large cell": -5.21}, "above_the_valence_band_eV": {"HSE06": 0.2, "screened hybrid": 0.5, "r²SCAN+rVV10": -0.03, "rev-vdW-DF2": -0.08, "r²SCAN+rVV10 with spin–orbit coupling": -0.03, "r²SCAN+rVV10 in the large cell": -0.01}, "below_the_conduction_band_eV": {"HSE06": 1.4, "screened hybrid": 1.65, "r²SCAN+rVV10": 1.06, "rev-vdW-DF2": 0.86, "r²SCAN+rVV10 with spin–orbit coupling": 1.06, "r²SCAN+rVV10 in the large cell": 1.04}, "notes_on_the_results": {"caution": ["In HSE06 the neutral adatom has moved one of the sheet's atoms 1.7 Å off its site, so this level may join two forms."]}}], "agreement_of_the_methods": "HSE06, r²SCAN+rVV10 and rev-vdW-DF2 agree on the sign of the formation energy from the elements, and span 0.12 eV, or 21% of the largest. HSE06, screened hybrid, r²SCAN+rVV10 and rev-vdW-DF2 agree on its charge at mid-gap. From the vacuum, the 4 functionals' (+1/0) levels span 0.03 eV, or 2% of HSE06's gap.", "states": [{"charge": 1, "method": "HSE06", "net_spin_μB": 1, "structure": "One Mg lies 1.77 Å beyond the sheet's outer plane of atoms, in a hollow, with 3 P at 2.64 and 2.74 (×2) Å.", "largest_moments_μB": ["Mg 0.64"], "Bader_charges_e": ["Mg +1.07"], "one_electron_levels_in_the_gap_eV": {"HSE06": ["0.08: up, filled, 62% on Mg, 38% on P", "1.59: up, empty, 97% on P", "1.20: down, empty, 75% on P, 25% on Mg", "1.53: down, empty, 97% on P"], "r²SCAN+rVV10 with spin–orbit coupling": ["0.75: empty"]}, "charge_correction_eV": 0.64, "nearest_atoms": ["Mg 0.00 0.00 2.75", "P 0.00 -1.89 0.91", "P -1.60 1.28 0.93", "P 1.60 1.28 0.93", "P 0.00 2.79 0.95"]}, {"charge": 0, "method": "HSE06", "net_spin_μB": 0, "structure": "One P lies 1.28 Å outwards and 1.17 Å sideways from a site of P, with 2 P at 2.21 Å and 1 Mg at 2.46 Å. From it, that site's other neighbours are 1 P at 4.07 Å. One Mg lies 0.48 Å outwards and 1.10 Å sideways from a site of P, with 4 P at 2.46, 2.53 and 2.73 (×2) Å. The sheet bends by 0.3 Å across the cell.", "Bader_charges_e": ["P -0.50", "Mg +1.57"], "one_electron_levels_in_the_gap_eV": {"HSE06": [], "r²SCAN+rVV10 with spin–orbit coupling": []}, "nearest_atoms": ["P 0.00 1.15 2.42", "Mg 0.00 -1.12 1.47", "P 1.84 1.70 1.33", "P -1.84 1.70 1.34", "P 0.00 -0.97 -1.06", "P 1.63 -3.19 0.75", "P -1.63 -3.19 0.75", "P 3.20 -0.05 1.05", "P -3.20 -0.04 1.05", "P -1.60 2.31 -0.79", "P 1.60 2.31 -0.79"], "next_states_found": [{"higher_by_eV": {"HSE06": 0.44}, "net_spin_μB": 0, "structure": "One Mg lies 2.00 Å beyond the sheet's outer plane of atoms, in a hollow, with 3 P at 2.70 and 2.83 (×2) Å. The sheet bends by 0.2 Å across the cell."}]}], "lowest_neutral_shapes_of_the_search": [{"method": "r²SCAN+rVV10, roughly, in the small cell", "above_the_lowest_eV": 0.0, "net_spin_μB": 0, "structure": "One P lies 1.26 Å outwards and 1.18 Å sideways from a site of P, with 2 P at 2.20 Å and 1 Mg at 2.47 Å. From it, that site's other neighbours are 1 P at 4.09 Å. One Mg lies 0.45 Å outwards and 1.10 Å sideways from a site of P, with 4 P at 2.47, 2.54 and 2.71 (×2) Å. The sheet bends by 0.2 Å across the cell."}, {"method": "r²SCAN+rVV10, roughly, in the small cell", "above_the_lowest_eV": 0.64, "net_spin_μB": 0, "structure": "One Mg lies 1.95 Å beyond the sheet's outer plane of atoms, in a hollow, with 3 P at 2.67 and 2.79 (×2) Å. The sheet bends by 0.1 Å across the cell."}], "run_times": ["r²SCAN+rVV10 single point in our DFT code (48 atoms): 12 s on 4 vCPUs (AMD EPYC).", "r²SCAN+rVV10 rough relaxations of the search, up to eight in turn, in our DFT code, 18 runs (49 atoms): 46 to 794 s each on 4 vCPUs (AMD EPYC 9755).", "relaxations with a learned potential, and not DFT (49 atoms): 5 s on one shared H100.", "r²SCAN+rVV10 single point in our DFT code, 4 runs (144 to 145 atoms): 32 to 189 s each on 16 vCPUs (AMD EPYC, AMD EPYC 9755).", "r²SCAN+rVV10 relaxation in our DFT code, 11 runs (145 atoms): 133 to 576 s each on 16 vCPUs (AMD EPYC 9755, Intel Xeon 6975P-C).", "HSE06 single point in our DFT code (144 atoms): 13 s on one H200.", "HSE06 relaxation in our DFT code, 4 runs (145 atoms): 15 to 29 s each on one H100.", "HSE06 search for a lower electronic state in our DFT code, 2 runs (145 atoms): 29 to 40 s each on one H100.", "r²SCAN+rVV10 search for a lower electronic state in our DFT code, 2 runs (145 atoms): 228 to 298 s each on 16 vCPUs (AMD EPYC 9755).", "screened hybrid single point in our DFT code (144 atoms): 35 s on one H200.", "screened hybrid single point with a search for a lower electronic state in our DFT code, 2 runs (145 atoms): 45 to 94 s each on one H100.", "rev-vdW-DF2 single point in our DFT code (144 atoms): 20 s on 16 vCPUs (AMD EPYC).", "rev-vdW-DF2 relaxation with a search for a lower electronic state in our DFT code, 2 runs (145 atoms): 258 to 357 s each on 16 vCPUs (AMD EPYC 9755).", "r²SCAN+rVV10 spin–orbit single point in our DFT code (144 atoms): 10 s on one H100.", "r²SCAN+rVV10 spin–orbit single point with a search for a lower electronic state in our DFT code, 2 runs (145 atoms): 12 to 25 s each on one H100.", "r²SCAN+rVV10 single point in our DFT code (256 atoms): 11 s on one H200.", "r²SCAN+rVV10 relaxation in our DFT code, 2 runs (257 atoms): 19 to 24 s each on one H100."]}